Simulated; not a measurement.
{"formula": "Rb2O", "space_group": "Fm-3m", "property": "spin–orbit splittings at the band edges", "method": {"name": "r²SCAN with spin–orbit coupling", "program": "dft", "known_error": "In our tests on 11 semiconductors with no atom heavier than tellurium, r²SCAN's split-off energies were typically 5% under the measured ones (in Carrier and Wei, arXiv:cond-mat/0403409), while its gaps are usually too narrow, and its spin splittings have had only one test against measurement (Sakano et al., arXiv:1205.3005)."}, "notes": ["The bands, and so the gap, were made self-consistent with spin–orbit coupling, with no atom moved.", "The crystal has an inversion, which with time reversal keeps every level twofold, so no band's spins are split.", "The remaining notes are on the crystal's structure and ground state.", "The gap in r²SCAN+rVV10 is typically 20 to 30% too narrow, by our tests."], "structure": {"cell": {"a": 6.692}, "sites": [["Rb", "8c", 0.25, 0.25, 0.25], ["O", "4a", 0, 0, 0]], "relaxed_in": "r²SCAN+rVV10", "starting_structure": "a measured one from the Crystallography Open Database"}, "values": {"r²SCAN_gap_without_the_coupling_eV": 1.91, "r²SCAN_gap_with_the_coupling_eV": 1.9, "valence_top_at": "X", "conduction_bottom_at": "Γ", "valence_spin_splitting_meV": 0, "valence_spin_splitting_coefficient_α_eV_Å": 0, "conduction_spin_splitting_meV": 0, "conduction_spin_splitting_coefficient_α_eV_Å": 0}, "ground_state": {"method": "r²SCAN+rVV10", "program": "dft", "energy_above_hull_meV_per_atom": 0, "magnetic_order": "none"}, "notes_on_the_results": {"notes": ["Without the coupling, neither edge is a threefold level that lies clear of the other bands, so no split-off energy is given."]}, "run_times": {"this_property": ["r²SCAN single point, 2 runs (3 atoms): 1 s (5×5×5 k-mesh) and 2 s (8×8×8 k-mesh) on 4 vCPUs (Intel Xeon).", "r²SCAN single point with band energies, 2 runs (3 atoms, 5×5×5 k-mesh): 1 s (bands at 11 k-points) and 2 s (bands at 47 k-points) on 4 vCPUs (Intel Xeon).", "r²SCAN+SOC single point with band energies (3 atoms, 5×5×5 k-mesh, with a search for the band edges): 15 s on 4 vCPUs (AMD EPYC).", "Together these used 84 vCPU-seconds."]}}